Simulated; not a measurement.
{"formula": "C2H5K2NO5S2", "space_group": "P2_1/c", "property": "orbital make-up of the electronic states", "method": {"name": "r²SCAN+rVV10, with Löwdin's projections of the states", "program": "our DFT code", "known_error": "In our tests on 61 crystals, our DFT code and VASP agreed within 0.05 eV on a centre and 1 point on a share nine times in ten, but another choice of orbitals often changes a share by 10 to 60% of itself, and typically moves a centre by 0.1 eV, or by 0.3 for an early metal's d and 0.7 for a metal's p."}, "notes": ["Our DFT code projects the states on free atoms' orbitals, made orthogonal by Löwdin's method, and our own script averages over energy, so counts and shares are approximate.", "A shell's centre is the mean energy of the middle 80% of its filled states, over all its element's atoms, and its marks are the means around their 10% and 90% points. Its count includes its share of the bonds, so a formally empty shell has one too.", "What a shell has below the lowest energy that is counted, as in the 2s bands of N, O and F, is left out, so its count can be short.", "Energies are from the valence-band top, and states are counted down to −12 eV, or −17 for K 3p. A shell may have gaps between its marks, so its centre is a mean and needn't be a level. Weight in a distant band can pull a mark far out, and the centre too.", "The shares of the highest filled and the lowest empty state are means over any states that are degenerate with them. Those within 0.3 eV can differ, since a flatter band nearby can outweigh that state.", "The rest of the states lies in shells that aren't named, such as most elements' outer s, or in no orbital, as between the atoms. At the lowest empty state it is so large that the named shells are a poor description. Most metals' empty p shells aren't projected on, so their neighbours' counts and shares take in part of that weight.", "The remaining notes are on the crystal's structure and ground state.", "The gap in r²SCAN+rVV10 is typically 20 to 30% too narrow, by our tests."], "caution": "The crystal's structure or ground state is in some doubt; see the notes after the results.", "structure": {"cell": {"a": 5.63, "b": 19.785, "c": 7.506, "beta": 95.86}, "sites": [["K", "4e", 0.0884, 0.0537, 0.2462], ["K", "4e", 0.1239, 0.2379, 0.4958], ["C", "4e", 0.235, 0.1062, 0.8446], ["C", "4e", 0.4961, 0.0864, 0.8746], ["O", "4e", 0.0865, 0.0641, 0.8931], ["O", "4e", 0.1839, 0.1622, 0.7736], ["O", "4e", 0.1832, 0.6712, 0.279], ["O", "4e", 0.381, 0.1711, 0.2118], ["O", "4e", 0.3755, 0.7117, 0.0239], ["N", "4e", 0.346, 0.6429, 0.666], ["H", "4e", 0.1716, 0.6252, 0.6537], ["H", "4e", 0.3606, 0.6828, 0.58], ["H", "4e", 0.3854, 0.6603, 0.7951], ["H", "4e", 0.4571, 0.5707, 0.487], ["H", "4e", 0.4751, 0.5445, 0.7154], ["S", "4e", 0.3838, 0.5682, 0.0713], ["S", "4e", 0.3907, 0.6627, 0.1749]], "relaxed_in": "r²SCAN+rVV10", "starting_structure": "a measured one from the Crystallography Open Database"}, "values": {"filled_shells": {"K 3p": {"electrons_per_atom": 6.0, "centre_eV": -11.95, "lower_mark_eV": -12.1, "upper_mark_eV": -11.8}, "C 2p": {"electrons_per_atom": 2.3, "centre_eV": -6.12, "lower_mark_eV": -9.1, "upper_mark_eV": -3.2}, "O 2p": {"electrons_per_atom": 4.8, "centre_eV": -3.34, "lower_mark_eV": -6.9, "upper_mark_eV": -1.2}, "N 2p": {"electrons_per_atom": 3.8, "centre_eV": -8.0, "lower_mark_eV": -9.4, "upper_mark_eV": -5.1}, "H 1s": {"electrons_per_atom": 0.5, "centre_eV": -6.84, "lower_mark_eV": -9.3, "upper_mark_eV": -4.1}, "S 3p": {"electrons_per_atom": 3.0, "centre_eV": -2.06, "lower_mark_eV": -6.5, "upper_mark_eV": -0.1}}, "shares_within_0.3_eV_of_the_valence_band_top_percent": {"S 3p": 78, "O 2p": 19, "C 2p": 1, "the rest": 3}, "shares_within_0.3_eV_of_the_conduction_band_bottom_percent": {"S 3p": 29, "O 2p": 19, "C 2p": 16, "H 1s": 5, "the rest": 31}, "shares_of_the_highest_filled_state_percent": {"S 3p": 81, "O 2p": 17, "the rest": 1}, "shares_of_the_lowest_empty_state_percent": {"S 3p": 32, "O 2p": 11, "C 2p": 3, "H 1s": 2, "the rest": 52}}, "ground_state": {"method": "r²SCAN+rVV10", "program": "our DFT code", "energy_above_hull_meV_per_atom": 79, "magnetic_order": "none"}, "notes_on_the_results": {"notes": ["The highest energy at which K 3p holds most of the states is −11.75 eV, and the next band begins 2.20 eV above that.", "The remaining notes are on the crystal's structure and ground state.", "Its volume ends 6% smaller than in the measured structure from which it began."]}, "run_times": {"this_property": ["Our DFT code, r²SCAN+rVV10 single point with density of states (68 atoms, 60 k-points, 240-point k-mesh for the density of states): 3.6 min on 16 vCPUs (AMD EPYC)."]}}